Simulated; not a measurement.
{"formula": "LiScGa2Cl6", "space_group": "P2_1/c", "property": "effective masses", "method": {"name": "r²SCAN without spin–orbit coupling or phonons, as the bare bands' conductivity masses, averaged over each edge's carriers at 300 K", "program": "The DFT code and BoltzTraP2 26.3.1", "known_error": "In our tests against HSE06 with spin–orbit coupling, r²SCAN's mean masses were 8% off for the electrons of 12 semiconductors and 13% off for the holes of nine, which were mostly too light."}, "notes": ["A carrier's mass is the harmonic mean over directions.", "The distance to the next band is the least at one k-point, among the states within 0.1 eV of the edge.", "Coordinates of k are in the reciprocal axes of the conventional cell.", "The remaining notes are on the crystal's structure and ground state.", "The gap of a halide in r²SCAN is typically 25 to 35% too narrow, by our tests."], "values": {"electron_mass_mₑ": 2.8, "electron_masses_by_direction_mₑ": {"along c": 1.9, "along b": 2.6, "normal to the bc plane": 7.1}, "electron_density_of_states_mass_mₑ": 2.7, "effective_density_of_conduction_states_at_300_K_per_cm3": 1.1e+20, "conduction_bottom_at": "zone-boundary point k = (0.5, 0, 0)", "distance_to_the_next_conduction_band_eV": 0.05, "hole_mass_mₑ": 1.9, "hole_masses_by_direction_mₑ": {"at 3° from the normal to the ab plane": 1.0, "along b": 2.7, "at 3° from a": 3.8}, "hole_density_of_states_mass_mₑ": 3.1, "effective_density_of_valence_states_at_300_K_per_cm3": 1.4e+20, "valence_top_at": "near k = (0, 0.33, 0)", "distance_to_the_next_valence_band_eV": 0.0}, "structure": {"cell": {"a": 6.809, "b": 7.113, "c": 11.898, "beta": 124.35}, "sites": [["Li", "2a", 0, 0, 0], ["Sc", "2d", 0.5, 0, 0.5], ["Ga", "4e", 0.2239, 0.0735, 0.738], ["Cl", "4e", 0.1609, 0.1935, 0.4606], ["Cl", "4e", 0.2632, 0.7092, 0.4556], ["Cl", "4e", 0.3414, 0.0187, 0.2532]], "relaxed_in": "r²SCAN", "starting_structure": "a calculated one from the Alexandria database"}, "ground_state": {"method": "r²SCAN", "program": "dft", "energy_above_hull_meV_per_atom": 87, "magnetic_order": "none"}, "run_times": {"this_property": ["r²SCAN single point with band energies, 5 runs (20 atoms, 24 k-points): from 10 s (bands at 39 k-points) to 39 s (bands at 320 k-points) on 16 vCPUs (Intel Xeon), summing to 2.1 min.", "r²SCAN single point with band energies, 2 runs (20 atoms, 24 k-points): 17 s (bands at 1 k-point) and 19 s (bands at 5 k-points) on 4 vCPUs (Intel Xeon).", "BoltzTraP2, band interpolation and Boltzmann transport (20 atoms, 10 bands, 537 irreducible k-points): 18 s on 4 vCPUs (AMD EPYC).", "Together these used 38 vCPU-minutes."]}}